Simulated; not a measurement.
{"formula": "Rb3AuO", "space_group": "Pm-3m", "property": "Seebeck coefficient against doping and temperature", "of": {"carriers": "holes"}, "method": {"name": "Boltzmann equation at a constant relaxation time, on HSE06's bands with spin–orbit coupling, as our own script fitted them to its levels and r²SCAN's", "program": "The DFT code and BoltzTraP2 26.3.1", "known_error": "In our tests on 16 doped crystals with gaps under 1 eV in r²SCAN, it missed 66 measured coefficients by 20 μV/K in the median, and nine in ten by under 70."}, "notes": ["BoltzTraP2 interpolated the bands from 195 k-points that symmetry leaves distinct, and misses further points near the edges by about 1 meV.", "Each mass is that of one parabolic band with as many holes and the same conductivity or Seebeck coefficient. Those are of the holes alone, and count the undoped crystal's own among them.", "While one sign of carrier conducts, the coefficient depends on how the relaxation time changes with energy, and not on its length. The second set of values has scattering in proportion to the density of states, which in doped crystals missed measurements by more, nearly always falling short, and sometimes had the wrong sign.", "Doping only moves the Fermi level in the static crystal's bands, which is crude at 10²¹ per cm³. Phonon drag and polarons are left out, and whether the crystal can be so doped or so heated isn't calculated.", "The remaining notes are on the crystal's structure and ground state.", "A real form can lie above another if it is made at high pressure or temperature. DFT can also misrank two forms, as r²SCAN puts rutile above anatase, and hcp Co above bcc.", "The ground state's two gaps alone don't show whether spin–orbit coupling has inverted the bands."], "caution": "Some of these results are doubtful; see the notes after them.", "values": {"net_doping_per_cm3": [1e+18, 1e+19, 1e+20, 1e+21], "seebeck_coefficient_microvolt_per_K": {"300 K": [733, 535, 339, 162], "600 K": [811, 618, 420, 225], "900 K": [-55, 591, 451, 253]}, "seebeck_coefficient_with_scattering_by_density_of_states_microvolt_per_K": {"300 K": [662, 464, 271, 115], "600 K": [696, 587, 391, 211], "900 K": [-533, 120, 442, 259]}, "conductivity_over_relaxation_time_1e18_per_ohm_m_s": {"300 K": [0.02, 0.2, 2.0, 20], "600 K": [0.019, 0.19, 1.9, 19], "900 K": [0.076, 0.19, 1.8, 18]}, "undoped_seebeck_coefficient_microvolt_per_K": {"600 K": -427, "900 K": -288}, "undoped_seebeck_coefficient_with_scattering_by_density_of_states_microvolt_per_K": {"600 K": -792, "900 K": -532}, "undoped_conductivity_over_relaxation_time_1e18_per_ohm_m_s": {"600 K": 0.0024, "900 K": 0.09}, "undoped_carriers_of_each_sign_per_cm3": {"600 K": 2.8e+16, "900 K": 1.1e+18}, "fermi_level_below_the_valence_band_top_eV": {"300 K": [-0.15, -0.09, -0.03, 0.05], "600 K": [-0.36, -0.24, -0.12, 0.01], "900 K": [-0.54, -0.41, -0.23, -0.04]}, "conductivity_mass_in_electron_masses": {"300 K": [1.4, 1.4, 1.4, 1.4], "600 K": [1.5, 1.5, 1.5, 1.5], "900 K": [1.5, 1.5, 1.5, 1.6]}, "seebeck_mass_in_electron_masses": {"300 K": [6.4, 6.4, 6.5, 6.8], "600 K": [6.1, 6.1, 6.1, 5.9], "900 K": [5.2, 5.2, 5.2, 5.0]}, "highest_power_factor_over_relaxation_time_1e10_W_per_m_K2_s": {"300 K": 52, "600 K": 95, "900 K": 120}, "doping_at_that_power_factor_per_cm3": {"300 K": 1e+21, "600 K": 1e+21, "900 K": 1e+21}, "seebeck_coefficient_at_that_power_factor_microvolt_per_K": {"300 K": 162, "600 K": 225, "900 K": 253}, "gap_of_these_bands_eV": 0.94}, "structure": {"cell": {"a": 5.45}, "sites": [["Rb", "3c", 0, 0.5, 0.5], ["Au", "1a", 0, 0, 0], ["O", "1b", 0.5, 0.5, 0.5]], "relaxed_in": "r²SCAN+rVV10", "starting_structure": "a measured one from the Crystallography Open Database"}, "ground_state": {"method": "r²SCAN+rVV10", "program": "dft", "energy_above_hull_meV_per_atom": 35, "magnetic_order": "none"}, "notes_on_the_results": {"notes": ["The bands are r²SCAN's, corrected by a fit to HSE06's own levels at 49 k-points. Near the edges the fit misses a point that is left out of it by about 2 meV, on average.", "The bands have a gap of 0.94 eV, against a gap of 0.20 eV in r²SCAN with spin–orbit coupling.", "Within 0.3 eV of their top, the valence bands have maxima at Γ (one valley, shared by 3 bands).", "The undoped crystal's own electrons and holes change the coefficient by 10 μV/K or more up to 10¹⁹ per cm³ at 900 K, and the second set's often at heavier doping and lower temperature too. Those values, of which some even have their sign reversed, hang on the gap, and on giving electrons and holes the same relaxation time.", "The undoped values hang on the gap, and the coefficient above all on the assumption that electrons and holes have the same relaxation time. At 600 K they hold only for a perfect crystal, since a real one's defects can outnumber so few carriers. At 600 K the coefficient can be tens of μV/K off, since the sums count no state over 18 kT from the Fermi level. At 300 K the gap is too wide for the sums to give them.", "The highest power factor is sought among the dopings of 10¹⁷ to 10²¹ per cm³ that give the coefficient the carriers' own sign, and leave the Fermi level within 0.5 eV of the gap. At 300, 600 and 900 K it is still rising at one of those limits.", "The remaining notes are on the crystal's structure and ground state.", "Another structure of this formula, one built by analogy with a form of Rb₃OCl, in space group Pnma, lies 27 meV per atom below the crystal.", "In r²SCAN+rVV10, a gap as narrow as this crystal's is often half the real one, or less."]}, "run_times": {"this_property": ["r²SCAN single point, 2 runs (5 atoms): 4 s (54 k-points) and 8 s (256 k-points) on 4 vCPUs (AMD EPYC).", "r²SCAN single point with band energies, 3 runs (5 atoms, 128 k-points): from 8 s (bands at 48 k-points) to 8 s (bands at 6 k-points) on 4 vCPUs (AMD EPYC), summing to 24 s.", "r²SCAN+SOC single point with band energies, 3 runs (5 atoms, 108 k-points): from 12 s (bands at 15 k-points) to 25 s (bands at 19 k-points) on 4 vCPUs (Intel Xeon), summing to 51 s.", "r²SCAN+SOC single point with band energies, 2 runs (5 atoms, 108 k-points): 8 s (bands at 75 k-points) and 20 s (bands at 118 k-points) on 16 vCPUs (Intel Xeon).", "Gaussian-process model of a hybrid's correction to the bands, 3 runs: 1 to 2 s each on 4 vCPUs (AMD EPYC), summing to 5 s.", "HSE06+SOC single point with band energies, 2 runs (5 atoms, 54 k-points, light settings): 64 s (bands at 23 k-points) and 78 s (bands at 18 k-points) on 16 vCPUs (Intel Xeon).", "BoltzTraP2, band interpolation and Boltzmann transport (5 atoms, 5 bands, 195 irreducible k-points): 5 s on 4 vCPUs (AMD EPYC).", "BoltzTraP2, band interpolation and search for valleys (5 atoms, 5 bands, 195 irreducible k-points): 3 s on 4 vCPUs (AMD EPYC).", "Together these used 52 vCPU-minutes."]}}